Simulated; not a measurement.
{"formula": "Ti3Bi2", "space_group": "R-3m", "property": "electric field gradients and quadrupole couplings", "method": {"name": "r²SCAN", "program": "dft", "known_error": "In our tests on 74 crystals, none a known magnet or with a U, 83 quadrupole couplings lay typically 10% from the measured ones, but small ones can be far off, and in four salts with nearly degenerate d orbitals Fe's Mössbauer splittings were mostly 1.6 to 3 times too large."}, "notes": ["The gradients are for atoms at rest. Vzz is the tensor's principal value of largest size. A coupling is the size of eQVzz/h, for the isotope's tabulated quadrupole moment Q (Stone, IAEA, INDC(NDS)-0833, 2021, and for Bi arXiv:2503.19488). A site's number counts its element's sites in the structure's order. The gradients are calculated with harder PAW data than usual, which can change the gradients at elements other than Bi by about a tenth.", "Spin–orbit coupling is left out, which can move the gradients at and beside Bi. In our tests it moved some heavy elements' by next to nothing, and Bi's in Bi₂Se₃ by over half."], "caution": "Some of these results are doubtful; see the notes after them.", "structure": {"cell": {"a": 5.98, "c": 20.895}, "sites": [["Ti", "18h", 0.1644, 0.8356, 0.2196], ["Bi", "6c", 0, 0, 0.0991], ["Bi", "6c", 0, 0, 0.3332]], "relaxed_in": "r²SCAN", "starting_structure": "a calculated one, made by putting other elements into a structure from the Materials Project or the Crystallography Open Database and relaxing it with the learned potential PET-OMat"}, "values": {"sites": {"Ti": {"Vzz_1e21_V_per_m2": -5.05, "asymmetry": 0.07, "isotope": "49Ti", "quadrupole_coupling_size_MHz": 30.2, "highest_NQR_line_MHz": 6.46}, "Bi1": {"Vzz_1e21_V_per_m2": 12.6, "asymmetry": 0.43, "Vzz_axis": "along c", "isotope": "209Bi", "quadrupole_coupling_size_MHz": 128, "highest_NQR_line_MHz": 21.0}, "Bi2": {"Vzz_1e21_V_per_m2": -45.3, "asymmetry": 0.31, "Vzz_axis": "along c", "isotope": "209Bi", "quadrupole_coupling_size_MHz": 463, "highest_NQR_line_MHz": 76.5}}}, "ground_state": {"method": "r²SCAN", "program": "dft", "energy_above_hull_meV_per_atom": 20, "magnetic_order": "antiferromagnetic"}, "notes_on_the_results": {"notes": ["By Löwdin's projections, Bi1's p orbital along the axis of Vzz holds 1.21 electrons, and the two across it 1.26 each on average; Bi2's p orbital along the axis of Vzz holds 1.35 electrons, and the two across it 1.17 each on average. These counts move charge from anions to cations, so they compare only between sites with like neighbours, and to about 0.03 electron. In our tests an imbalance of under 0.2 electron followed the gradient poorly.", "At Ti, a coarser mesh of k-points may change the gradient by up to a quarter, or by 0.04 × 10²¹ V/m² where it is small.", "The gradients are those of the magnetic state, whose order, uneven filling of the orbitals or slight distortion can give a site a gradient or an asymmetry that the structure's symmetry forbids. Where it makes a site's atoms differ, the largest is given. Vzz runs from −5.05 to −4.22 at Ti. An NQR line leaves out the hyperfine field of that order, which would split it.", "The remaining notes are on the crystal's structure and ground state.", "Only some starts reach its moments, and DFT often gives such a metal moments that the real one lacks, so this one's may not be real.", "In its magnetic order, a distortion strains the crystal by up to 1.0% and shifts atoms by up to 0.08 Å, which is averaged out in the structure that is given."]}, "run_times": {"this_property": ["r²SCAN single point with electric field gradients, 2 runs (10 atoms, spin-polarised, 800 eV cutoff): 6.4 min (864 k-points) and 53 min (1,944 k-points) on 16 vCPUs (AMD EPYC).", "r²SCAN single point (10 atoms, 480 k-points, spin-polarised): 1.8 min on 16 vCPUs (AMD EPYC).", "Together these used 16 vCPU-hours."]}}